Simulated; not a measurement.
{"material": "A free film of θ (C2/m) Al2O3 with (100) faces, 6 layers of cations thick, in a 2×1 cell, at its crystal's own lattice, with 2 × (O replaced by NH) on each face of the cell", "series": ["A free film of θ (C2/m) Al2O3 with (100) faces, 6 layers of cations thick, in a 2×1 cell, at its crystal's own lattice, with both faces ended alike. What changes is the ending."], "method": "Plane-wave PAW DFT in VASP 6.6.1, with static nuclei and a 600 eV cutoff, on a neutral periodic film of Al24O32N4H4 with 14 Å of vacuum and a dipole correction. It was cut from the crystal's r²SCAN+rVV10 structure (indexed on a cell of 11.771, 2.904 and 5.610 Å at 90.0°, 104.0° and 90.0°), with a face of 5.807 × 5.610 Å at 90.0°. Energies are on a 2×2 k-mesh that is shifted off Γ. Levels are on a 2×2 one with Γ, which can miss a band's edge, and so are HSE06's energies, as differences from r²SCAN+rVV10's. One-shot HSE06 is HSE06's energy and levels on r²SCAN+rVV10's orbitals, without self-consistency. There is no vibrational energy, substrate or electrode. The learned potential PET-MAD, with an electrostatic term of ours, relaxed 692 arrangements of a face on 2 cuts of the crystal, with the inside held, and then 54 whole films. It also relaxed 1 start made from the forms that like films take at another thickness or strain, in a smaller cell or in a like compound. With steps from PET-MAD, r²SCAN+rVV10 relaxed 3 structures, and this is the lowest that keeps the phase. The others ended +0.14 and +0.21 eV from it. No larger cell was searched, and no other phase unless this film or a like one fell into it. Its cations were cut only as they can be in the face's smallest cell. Every atom was free, with no symmetry. The other functionals' values are single points on that structure and on its crystal's. By our own marks, a film keeps its phase if at most a twentieth of its middle layers' bonds break, as few are new, and as vectors they lie within 0.35 Å of the crystal's on average. A bond that moves by over 1.2 Å counts as broken.", "known_errors": ["We have no measured energy for this sort of ending.", "The crystals' ionisation energies in HSE06, one-shot or self-consistent, against 9 from photoemission on oxides and GaN: 7% off on average (our mark is 10%), and 3 are too large in size; the changes between them are 71% off (mark 50%), and 24 of 27 go the right way. This missed our marks.", "A search with twice the effort, from another seed, found a lower form, by over 0.02 J/m², in 3 of 34 films with an ending or moved ions that keep their phase. The largest gain was 0.09 J/m², or 8% of their mean surface energy.", "The records give the forms so found, but a film with no such start may have missed as much.", "With hydrogen on the faces, the levels depend on which of several nearly tied arrangements is lowest. In 33 of our first 94 watered films with several forms, those within 0.1 eV of each other differed by over 0.5 eV in the vacuum's step, and by up to 1.9 eV, or 30% of an ionisation energy.", "In PBEsol, Quantum ESPRESSO's energies for each area differ from VASP's by 1.1% on average, in 82 of our bare films.", "On average over the 27 of our bare Al2O3 films that had both, one-shot HSE06 differs from self-consistent HSE06 by 0.2% in the energy for each area, +0.06 eV (+0.8%) in the ionisation energy and -0.01 eV (-0.2%) in the gap."], "thickness_at_the_crystal's_density_nm": 1.71, "r²SCAN+rVV10_phase": "Of the 56 bonds that its middle has as cut, it has broken 0, and it has made 0 new. As vectors they lie 0.01 Å from the crystal's. The coordination there is 4.9. So it keeps its phase.", "energies": {"about": "The film's energy over that of its crystal and the gases, for the area of its two faces, so it's their mean. The cell takes up 4 NH3 and gives off 4 H2O, as free molecules at 0 K.", "surface_energy_J_per_m2": {"r²SCAN+rVV10": 2.089, "r²SCAN": 1.916, "PBEsol": 1.701, "LDA": 1.886, "one-shot HSE06": 1.695, "spread_as_percent_of_the_main_value": 19}, "the_compound's_usual_phase": "α (corundum, R-3c)", "the_film's_energy_over_that_phase's_crystal_and_the_gases_meV_per_cation": {"r²SCAN+rVV10": 431.0, "r²SCAN": 379.3, "PBEsol": 383.0, "LDA": 447.4, "one-shot HSE06": 332.4}, "its_own_crystal's_part_of_that_meV_per_cation": {"r²SCAN+rVV10": 76.9, "r²SCAN": 54.6, "PBEsol": 94.7, "LDA": 127.8, "one-shot HSE06": 45.1}, "coverage": "6.14 × (O replaced by NH) per nm²", "energy_of_the_change_from_the_bare_film_eV": {"for": "each (O replaced by NH)", "r²SCAN+rVV10": 1.109, "r²SCAN": 1.138, "PBEsol": 0.987, "LDA": 0.989, "one-shot HSE06": 1.036, "methods_agree_on_the_sign": "yes"}}, "r²SCAN+rVV10_stress": {"about": "The film's stress beyond its crystal's, as the mean of its two faces. It's positive where a face would shrink, and x is along the cell's first axis.", "surface_stress_N_per_m": {"xx": 2.19, "yy": -0.26, "xy": 0.0}}, "levels_eV": {"the_top's_vacuum_over_the_bottom's": {"r²SCAN+rVV10": 0.0, "r²SCAN": 0.0, "PBEsol": 0.0, "LDA": 0.0}, "about_the_edges": "Against the vacuum beside each face. The film's own edges are its last filled and first empty levels, wherever in the film they lie. The crystal's edges are those of the bulk, placed by the mean potential at the middle layers' cations, so they leave out surface states and confinement.", "the_film's_own_edges": {"r²SCAN+rVV10": {"top": {"ionisation_energy": 5.67, "electron_affinity": 0.88}, "bottom": {"ionisation_energy": 5.67, "electron_affinity": 0.88}, "gap": 4.79}, "one-shot HSE06": {"top": {"ionisation_energy": 6.37, "electron_affinity": 0.87}, "bottom": {"ionisation_energy": 6.37, "electron_affinity": 0.87}, "gap": 5.5}}, "the_crystal's_edges": {"r²SCAN+rVV10": {"top": {"ionisation_energy": 5.81, "electron_affinity": 0.25}, "bottom": {"ionisation_energy": 5.81, "electron_affinity": 0.25}, "gap": 5.56}, "one-shot HSE06": {"top": {"ionisation_energy": 6.65, "electron_affinity": 0.08}, "bottom": {"ionisation_energy": 6.65, "electron_affinity": 0.08}, "gap": 6.57}}, "change_in_the_crystal's_ionisation_energy_from_the_bare_film_as_the_faces'_mean": {"r²SCAN+rVV10": -1.22, "one-shot HSE06": -1.23, "methods_agree_on_the_sign": "yes"}}, "r²SCAN+rVV10_structure": {"about": "Coordinations are Hoppe's effective ones, with their weighted bond lengths. An anion's charge is Bader's, with its hydrogens'. A face's anions are those down to 1.2 Å under its outer layer of cations.", "space_group_within_0.05_A": "P2/m", "its_cut_leaves_two_like_faces": true, "the_crystal": {"coordination": 4.9, "bond_A": 1.85, "bader_charge_e": 2.5, "anions": ["8 O on 3 cations at 1.81 Å, -1.66 e", "4 O on 4 cations at 1.93 Å, -1.68 e"]}, "layers_of_cations_from_the_top": {"coordination": [4.5, 4.9, 4.9, 4.9, 4.9, 4.5], "bond_A": [1.86, 1.849, 1.85, 1.85, 1.849, 1.86], "bader_charge_e": [2.47, 2.51, 2.51, 2.51, 2.51, 2.47]}, "spacings_between_them_A": [2.848, 2.853, 2.842, 2.852, 2.848], "their_changes_from_the_crystal's_percent": [0.2, -0.5, 0.0, -0.6, 0.2], "each_face's_anions_and_any_foreign_ones_inside": {"top": ["2 NH on 3 cations at 1.95 Å, -1.59 e", "2 O on 3 cations at 1.85 Å, -1.68 e"], "bottom": ["2 NH on 3 cations at 1.95 Å, -1.58 e", "2 O on 3 cations at 1.85 Å, -1.68 e"]}, "cell_A": [[5.807, 0.0, 0.0], [0.0, 5.61, 0.0], [0.0, 0.0, 31.7]], "fractional_positions": {"H": "0.2505 0.7500 0.7785; 0.7505 0.1885 0.7780; 0.7503 0.7604 0.2220; 0.2503 0.1991 0.2215", "N": "0.2505 0.6999 0.7476; 0.7505 0.2381 0.7470; 0.7503 0.7108 0.2530; 0.2503 0.2491 0.2524", "O": "0.7505 0.6847 0.7414; 0.2505 0.2538 0.7404; 0.0005 0.9646 0.6822; 0.5006 0.9646 0.6822; 0.5006 0.4741 0.6772; 0.0003 0.4741 0.6772; 0.2505 0.1912 0.6211; 0.7505 0.1922 0.6211; 0.2505 0.7418 0.6176; 0.7505 0.7429 0.6176; 0.0006 0.9516 0.5623; 0.5005 0.9516 0.5623; 0.0004 0.5016 0.5584; 0.5006 0.5016 0.5584; 0.7505 0.2158 0.5019; 0.2505 0.2159 0.5019; 0.2505 0.7333 0.4981; 0.7505 0.7334 0.4981; 0.5005 0.4476 0.4416; 0.0004 0.4476 0.4416; 0.0005 0.9977 0.4377; 0.5004 0.9977 0.4377; 0.7504 0.2063 0.3824; 0.2504 0.2074 0.3823; 0.7504 0.7571 0.3789; 0.2504 0.7581 0.3789; 0.5005 0.4751 0.3228; 0.0002 0.4751 0.3228; 0.0002 0.9845 0.3178; 0.5004 0.9845 0.3178; 0.2503 0.6952 0.2596; 0.7503 0.2642 0.2586", "Al": "0.0004 0.4698 0.7349; 0.5005 0.4698 0.7349; 0.7505 0.9596 0.7144; 0.2505 0.9762 0.7143; 0.2505 0.4677 0.6462; 0.7505 0.4693 0.6461; 0.5006 0.9824 0.6235; 0.0004 0.9824 0.6235; 0.2505 0.7123 0.5568; 0.7505 0.7125 0.5567; 0.0006 0.2243 0.5329; 0.5005 0.2243 0.5329; 0.5005 0.7250 0.4671; 0.0006 0.7250 0.4671; 0.7504 0.2366 0.4433; 0.2504 0.2368 0.4432; 0.5005 0.9668 0.3765; 0.0003 0.9668 0.3765; 0.7503 0.4799 0.3539; 0.2503 0.4815 0.3538; 0.2503 0.9729 0.2857; 0.7503 0.9893 0.2856; 0.5003 0.4792 0.2651; 0.0002 0.4792 0.2651"}}, "run_times": ["a crystal's r²SCAN+rVV10 relaxation in VASP, with steps from PET-MAD (10 atoms): 394 s on 16 vCPUs (Intel Xeon).", "a search of the faces with the learned potential PET-MAD, 6 runs (30 to 64 atoms): 102 to 583 s each on 16 vCPUs (AMD EPYC, Intel Xeon).", "a film's r²SCAN+rVV10 relaxation in VASP, with steps from PET-MAD, 4 runs (30 to 64 atoms): 309 to 760 s each on 16 vCPUs (AMD EPYC, Intel Xeon).", "relaxations with the learned potential PET-MAD, 3 runs (30 to 64 atoms): 24 to 32 s each on 8 vCPUs (AMD EPYC, Intel Xeon).", "a film's single points in VASP, in r²SCAN+rVV10, r²SCAN, PBEsol and the LDA, with Bader's charges by critic2, 2 runs (30 to 64 atoms): 259 to 692 s each on 16 vCPUs (AMD EPYC).", "a film's one-shot HSE06 single point in VASP, after one in r²SCAN+rVV10, 2 runs (30 to 64 atoms): 154 to 572 s each on 16 vCPUs (AMD EPYC, Intel Xeon).", "a crystal's single points in VASP, in r²SCAN+rVV10, r²SCAN, PBEsol and the LDA, with Bader's charges by critic2, 2 runs (10 to 20 atoms): 132 to 187 s each on 16 vCPUs (AMD EPYC).", "a crystal's one-shot HSE06 single point in VASP, after one in r²SCAN+rVV10 (20 atoms): 72 s on 16 vCPUs (Intel Xeon).", "a crystal's one-shot HSE06 single point in VASP, after one in r²SCAN+rVV10, 3 runs (10 atoms): 91 to 212 s each on 8 vCPUs (AMD EPYC).", "a crystal's r²SCAN+rVV10 relaxation in VASP, with steps from PET-MAD (10 atoms): 409 s on 8 vCPUs (AMD EPYC).", "a crystal's single points in VASP, in r²SCAN+rVV10, r²SCAN, PBEsol and the LDA, with Bader's charges by critic2, 2 runs (10 atoms): 132 to 185 s each on 8 vCPUs (AMD EPYC).", "a film's HSE06 single point in VASP, after one in r²SCAN+rVV10 (30 atoms): 613 s on 32 vCPUs (AMD EPYC).", "a crystal's HSE06 single point in VASP, after one in r²SCAN+rVV10 (10 atoms): 283 s on 16 vCPUs (AMD EPYC).", "a molecule's r²SCAN+rVV10 relaxation in VASP, and its single points in the other functionals, 2 runs (3 to 4 atoms): 344 to 457 s each on 16 vCPUs (AMD EPYC, Intel Xeon)."]}